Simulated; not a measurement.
{"series": "Loss of X from TaX4 as a radical, in the gas", "what_changes": "the ligand X", "about": "These values are gathered from the members' own records, and the series may have further members that aren't given here. A pair of members is compared in the methods that have both. The methods disagree on it if two put it in opposite orders, each by more than any stated margin, and it's otherwise too close to tell if one is within that margin. Signs are counted likewise. A percentage is null where the mean size is within the margin. Agreement between methods doesn't show that they're right.", "quantities": [{"quantity": "the reaction's enthalpy at 298 K, in kJ/mol", "methods_and_checks": ["Single points, in Gaussian bases, on PBE0-D3(BJ) structures, with shared vibrational and spin–orbit terms. CCSD(T) is in a triple-zeta basis, with MP2's correction to quadruple zeta. A member may never have been made. The check that follows covers only the members that are marked as within it. On 30 measured transition metals' bond enthalpies (nearly all to F, Cl or methyl, and none of them to Zr or Hf), ωB97M-V is off by a mean of 18 kJ/mol (4.8%), and passes the marks that were set beforehand."], "members": [{"member": "TaH4 (X = H)", "note": "TaH3 has a degenerate ground state, whose spin–orbit lowering (about 10 kJ/mol to first order) is treated only roughly, and may be missed in part or wholly. Every method shares that error. The DFT code warned of TaH4 in CCSD(T) (reference not lowest), so that method's value is less sure.", "ωB97M-V": 306.2, "PBE0-D3(BJ)": 292.2, "r²SCAN-D4": 296.0, "ωB97M(2)": 301.9, "CCSD(T)": 302.7}, {"member": "TaMe4 (X = Me)", "note": "It's within the check. In ωB97M-V, TaMe3 is a mixture of spins (⟨S²⟩ is 0.35, against 0.00 for a pure singlet), and its energy isn't corrected for that. The methods disagree on the spin of TaMe3: the triplet is lower in PBE0-D3(BJ). Every value is for the singlet.", "ωB97M-V": 300.7, "PBE0-D3(BJ)": 300.8, "r²SCAN-D4": 284.3, "ωB97M(2)": 303.0, "CCSD(T)": 290.4}, {"member": "TaEt4 (X = Et)", "note": "It's within the check. The methods disagree on the spin of TaEt3: the triplet is lower in PBE0-D3(BJ) and r²SCAN-D4. Every value is for the singlet.", "ωB97M-V": 281.1, "PBE0-D3(BJ)": 277.9, "r²SCAN-D4": 262.9, "ωB97M(2)": 272.3, "CCSD(T)": 265.8}, {"member": "TaCl4 (X = Cl)", "note": "It's within the check. In ωB97M-V, TaCl3 is a mixture of spins (⟨S²⟩ is 0.44, against 0.00 for a pure singlet), and its energy isn't corrected for that. The methods disagree on the spin of TaCl3: the triplet is lower in PBE0-D3(BJ). Every value is for the singlet.", "ωB97M-V": 417.5, "PBE0-D3(BJ)": 430.7, "r²SCAN-D4": 433.8, "ωB97M(2)": 419.8, "CCSD(T)": 409.5}, {"member": "TaBr4 (X = Br)", "note": "It's within the check. In ωB97M-V the broken-symmetry singlet (a mixture of spins, with ⟨S²⟩ = 0.60 in ωB97M-V) of TaBr3 is only 1 kJ/mol higher, which is too little to be sure of its spin.", "ωB97M-V": 355.5, "PBE0-D3(BJ)": 368.9, "r²SCAN-D4": 376.5, "ωB97M(2)": 372.5, "CCSD(T)": 367.8}, {"member": "TaI4 (X = I)", "note": "It's within the check.", "ωB97M-V": 279.9, "PBE0-D3(BJ)": 301.3, "r²SCAN-D4": 300.9, "ωB97M(2)": 308.3, "CCSD(T)": 302.4}, {"member": "Ta(NMe2)4 (X = NMe2, dimethylamido)", "ωB97M-V": 347.5, "PBE0-D3(BJ)": 344.6, "r²SCAN-D4": 330.5, "ωB97M(2)": 347.4}, {"member": "Ta(OH)4 (X = OH, hydroxo)", "ωB97M-V": 425.9, "PBE0-D3(BJ)": 433.0, "r²SCAN-D4": 449.8, "ωB97M(2)": 427.8, "CCSD(T)": 423.4}], "agreement": {"margin": 4.0, "all methods": {"on_each_member's_sign": {"agree": 8, "disagree": 0}, "on_each_pair's_order": {"agree": 23, "disagree": 3, "too_close_to_tell": 2}}, "PBE0-D3(BJ) against ωB97M-V": {"on_each_member's_sign": {"agree": 8, "disagree": 0}, "on_each_pair's_order": {"agree": 23, "disagree": 2, "too_close_to_tell": 3}, "mean_difference": 4.39, "mean_absolute_difference_as_percent_of_the_mean_size": 2.8, "mean_absolute_difference_in_changes_between_members_as_percent_of_their_mean_size": 20.2}, "r²SCAN-D4 against ωB97M-V": {"on_each_member's_sign": {"agree": 8, "disagree": 0}, "on_each_pair's_order": {"agree": 25, "disagree": 2, "too_close_to_tell": 1}, "mean_difference": 2.55, "mean_absolute_difference_as_percent_of_the_mean_size": 5.3, "mean_absolute_difference_in_changes_between_members_as_percent_of_their_mean_size": 32.6}, "ωB97M(2) against ωB97M-V": {"on_each_member's_sign": {"agree": 8, "disagree": 0}, "on_each_pair's_order": {"agree": 24, "disagree": 2, "too_close_to_tell": 2}, "mean_difference": 4.84, "mean_absolute_difference_as_percent_of_the_mean_size": 2.4, "mean_absolute_difference_in_changes_between_members_as_percent_of_their_mean_size": 19.6}, "CCSD(T) against ωB97M-V": {"on_each_member's_sign": {"agree": 7, "disagree": 0}, "on_each_pair's_order": {"agree": 18, "disagree": 1, "too_close_to_tell": 2}, "mean_difference": -0.686, "mean_absolute_difference_as_percent_of_the_mean_size": 3.1, "mean_absolute_difference_in_changes_between_members_as_percent_of_their_mean_size": 21.4}}}, {"quantity": "the length of the bond that breaks, in Å", "methods_and_checks": ["Relaxed in PBE0-D3(BJ), in the DFT code. On 33 measured gas-phase bond lengths, PBE0-D3(BJ) is off by a mean of 0.009 Å (0.5%), and passes the marks that were set beforehand."], "members": [{"member": "TaH4 (X = H)", "PBE0-D3(BJ)": 1.76}, {"member": "TaMe4 (X = Me)", "PBE0-D3(BJ)": 2.139}, {"member": "TaEt4 (X = Et)", "PBE0-D3(BJ)": 2.138}, {"member": "TaCl4 (X = Cl)", "PBE0-D3(BJ)": 2.266}, {"member": "TaBr4 (X = Br)", "PBE0-D3(BJ)": 2.41}, {"member": "TaI4 (X = I)", "PBE0-D3(BJ)": 2.613}, {"member": "Ta(NMe2)4 (X = NMe2, dimethylamido)", "PBE0-D3(BJ)": 1.99}, {"member": "Ta(OH)4 (X = OH, hydroxo)", "PBE0-D3(BJ)": 1.904}]}]}